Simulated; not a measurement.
{"formula": "PaNbO5", "space_group": "P222_1", "property": "spin–orbit splittings at the band edges", "method": {"name": "r²SCAN with spin–orbit coupling", "program": "dft", "known_error": "In our tests on 11 semiconductors with no atom heavier than tellurium, r²SCAN's split-off energies were typically 5% under the measured ones (in Carrier and Wei, arXiv:cond-mat/0403409), while its gaps are usually too narrow, and its spin splittings have had only one test against measurement (Sakano et al., arXiv:1205.3005)."}, "notes": ["The bands, and so the gap, were made self-consistent with spin–orbit coupling, with no atom moved.", "Coordinates of k are in the reciprocal axes of the conventional cell.", "The remaining notes are on the crystal's structure and ground state.", "Few compounds of Pa have been made, so a missing competing phase is likelier than usual.", "Where empty 5f levels set the gap, that in r²SCAN can be far narrower than a hybrid functional's, and we haven't tested it against measurement."], "values": {"r²SCAN_gap_without_the_coupling_eV": 2.84, "r²SCAN_gap_with_the_coupling_eV": 2.79, "valence_top_at": "Γ", "conduction_bottom_at": "near k = (0.25, 0, 0)", "valence_spin_splitting_meV": 0, "valence_spin_splitting_coefficient_α_eV_Å": 0.09, "conduction_spin_splitting_meV": 13}, "structure": {"cell": {"a": 4.145, "b": 6.474, "c": 7.512}, "sites": [["Pa", "2c", 0, 0.4509, 0.25], ["Nb", "2a", 0.9155, 0, 0], ["O", "2a", 0.4907, 0, 0], ["O", "2c", 0, 0.0848, 0.25], ["O", "2d", 0.5, 0.4471, 0.25], ["O", "4e", 0.0106, 0.3025, 0.542]], "relaxed_in": "r²SCAN", "starting_structure": "a guess, made by putting other elements into another crystal's structure, and relaxing or resizing it with learned potentials"}, "ground_state": {"method": "r²SCAN", "program": "dft", "energy_above_hull_meV_per_atom": 0, "magnetic_order": "none"}, "notes_on_the_results": {"notes": ["Without the coupling, neither edge is a threefold level that lies clear of the other bands, so no split-off energy is given.", "Spins at the valence edge: the band's two branches lie within 1 meV of each other. Near Γ they part by 2αk, with a linear coefficient α of 0.09 eV Å along [0 0 1] and next to nothing across it. The spins keep mostly to one axis, along [0 0 1]. Their component along it makes up 95% of their squared length, with each direction of k weighted by its splitting squared. Rashba's pattern makes up 0% of the spins' squared length, with the same weights.", "Spins at the conduction edge: the band's two branches lie 13 meV apart, with their spins along [1 0 0]. The edge is a valley away from the k-points at which time reversal makes them meet, so it has no linear coefficient. Of such points the band comes nearest to the edge at Γ, 6.3 meV higher, near which its branches part by 2αk, with α of 0.09 eV Å along [0 0 1], 0.08 along [0 1 0], and next to nothing at right angles to both."]}, "run_times": {"this_property": ["r²SCAN+SOC single point with band energies (14 atoms, 54 k-points, with a search for the band edges over many further k-points): 68 s on 16 vCPUs (Intel Xeon)."]}}